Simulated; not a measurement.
{"formula": "Sr4NpN5", "space_group": "I4", "property": "refractive index and optical absorption", "method": {"name": "r²SCAN with spin–orbit coupling, by independent particles, with the shift that would give HSE06's gap without the coupling, and without excitons, local fields or phonons", "program": "dft", "known_error": "In our tests it missed 15 measured gaps of compounds of Tl, Pb or Bi by 0.4 eV on average, mostly too low, and eight refractive indices were 4% too high."}, "notes": ["Each transition is smeared by 0.1 eV, which limits how well an onset is placed.", "The remaining notes are on the crystal's structure and ground state.", "With spin–orbit coupling a gap in r²SCAN is usually too narrow, so it needn't be nearer the real one than the gap without."], "values": {"refractive_index_at_long_wavelengths": 2.42, "electronic_permittivity": 5.84, "refractive_index_at_589_nm": 2.64, "refractive_index_at_589_nm_by_polarisation": {"across c": 2.67, "along c": 2.58}, "birefringence_at_long_wavelengths": 0.123, "birefringence_at_589_nm": 0.092, "abbe_number": null, "onset_of_direct_absorption_at_1_per_μm_eV": 2.29, "onset_above_band_gap_eV": 0.23, "onset_of_direct_absorption_at_10_per_μm_eV": 3.15, "direct_absorption_at_589_nm_per_μm": 0, "efficiency_of_an_ideal_solar_cell_0.5_μm_thick_by_direct_absorption_percent": 14.9}, "structure": {"cell": {"a": 8.142, "c": 5.252}, "sites": [["Sr", "8c", 0.1036, 0.2948, 0], ["Np", "2a", 0, 0, 0.4877], ["N", "2a", 0, 0, 0.0678], ["N", "8c", 0.0772, 0.2429, 0.5017]], "relaxed_in": "r²SCAN", "starting_structure": "a calculated one from the Alexandria database"}, "ground_state": {"method": "r²SCAN", "program": "dft", "energy_above_hull_meV_per_atom": 0, "magnetic_order": "none"}, "notes_on_the_results": {"notes": ["Every transition is moved up by 1.47 eV, which without the coupling would make the least direct gap 2.45 eV, as in HSE06. The coupling narrows r²SCAN's least direct gap by 0.21 eV, to 0.78 eV, which the shift makes 2.24 eV. It narrows r²SCAN's band gap by 0.24 eV, and the same change turns the 2.30 eV in HSE06 into 2.06 eV.", "The polarisations' onsets lie close together: their spread, from where one reaches 1 per μm to where all do, is 0.02 eV.", "Up to 9 eV, the mean ε₂, smoothed by 0.1 eV, has peaks of 3.6 at 3.7 eV, 4.9 at 4.4 eV and 7.6 at 6.1 eV.", "The mean index rises by 0.1263 from 656 to 486 nm, for an Abbe number of 13.0, which doesn't count, since the crystal absorbs at or near those wavelengths.", "Sunlight (AM1.5G) offers 13.3 mA/cm² above the band gap of 2.06 eV, of which a film 500 nm thick on a mirror, with no reflection at its front, absorbs 9.2 by direct transitions. With only the radiative loss of a perfect absorber with that gap, a film's efficiency would be 14.9%. That is as uncertain as the absorption near the edge.", "Without the coupling, by the same functional and shift, absorption would reach 1 per μm at 2.61 eV, which is 0.31 eV above its band gap of 2.30 eV; the spread between polarisations would be 0.10 eV; the index at 589 nm would be 2.59; a film's efficiency would be 9.1%.", "With an empty 5f shell, the real absorption can begin far under HSE06's gap. UO₃'s begins about 1 eV under it (Wei et al., Chem. Sci. 16, 6744, 2025), and uranyl salts absorb from 2.5 eV (Skrodzki et al., Sci. Rep. 8, 11629, 2018), though our HSE06 gives UO₂F₂ a gap of 5.0 eV. The shift exceeds the unshifted direct gap with the coupling, so the strength of the absorption near the edge is uncertain. The coupling could be strong enough here to have inverted the bands, which this crystal's symmetry wouldn't show. If it has, this isn't an ordinary insulator's spectrum. r²SCAN misplaces the f levels of Np, so the transitions from or to them are unreliable.", "HSE06's own gap with the coupling is 1.95 eV, where this spectrum takes 2.06.", "The remaining notes are on the crystal's structure and ground state.", "At its size, the gap in r²SCAN is typically 20 to 40% too narrow, by our tests, and can be under half the real one."]}, "run_times": {"this_property": ["r²SCAN single point (10 atoms, 48 k-points): 15 s on 4 vCPUs (Intel Xeon).", "HSE06 single point with band energies (10 atoms, 5×5×5 k-mesh, bands at 5 k-points): 3.8 min on 16 vCPUs (Intel Xeon).", "r²SCAN+SOC single point with band energies (10 atoms, 96 k-points, with a search for the band edges over many further k-points): 3.2 min on 16 vCPUs (Intel Xeon).", "r²SCAN+SOC ground state and band symmetries (10 atoms, 6×6×6 k-mesh): 50 s on 16 vCPUs (Intel Xeon).", "r²SCAN+SOC single point with independent-particle optics (10 atoms, 7×7×7 k-mesh, 21×21×21 k-mesh for the optics, 136 empty bands): 45 min on 32 vCPUs (Intel Xeon).", "r²SCAN single point with independent-particle optics (10 atoms, 7×7×7 k-mesh, 21×21×21 k-mesh for the optics, 68 empty bands): 16 min on 16 vCPUs (Intel Xeon).", "r²SCAN single point with independent-particle optics (10 atoms, 180 k-points, 68 empty bands, k·p interpolation between the k-points): 5.9 min on 4 vCPUs (Intel Xeon).", "Together these used 31 vCPU-hours."]}}